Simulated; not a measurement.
{"formula": "NbCoB3", "space_group": "Cmcm", "property": "relaxed structure and formation energy", "method": {"name": "r²SCAN", "program": "dft", "known_error": "On alloys and other crystals with few anions or none in our tests, it missed measured formation enthalpies by 0.05 eV per atom and volumes by 1.5% on average. Its competing phases and elements may have used any of our builds. Put on one zero, their energies agreed within 0.13 meV per atom in nine of ten, but about one magnetic run in fifty ended in another state."}, "notes": ["A learned potential took the relaxation's first steps, and DFT finished it. No distortion of lower symmetry was looked for, except any that an order of spins or orbitals brings, so the crystal may be unstable against one.", "The hull is built from a list of measured and predicted phases of these elements, in the same method. Most of those were relaxed by a learned potential and then loosely by DFT, which in a few left the potential's cell as it was.", "In our tests the cohesive energies of 22 transition metals missed by 0.4 eV per atom on average, and a compound carries its elements' errors in proportion.", "The states at the Fermi level are averaged over about 0.1 eV.", "A label such as B1 counts that element's sites, in the structure's order.", "The formation energy is relative to bcc Nb, ferromagnetic fcc Co (lower in r²SCAN than its usual form) and α-rhombohedral B.", "Our list of phases has no other structure of this formula, so none was compared.", "r²SCAN puts the magnetic metals Cr, Fe and Co too low in energy beside many of their compounds, so one that has been made can seem unstable, most of all where that element is among its competing phases. In our tests, the formation energies of CoSb, Co₂P, Zr₂Co, HfCo₂, FeGe, FeSi and Cr₃Si lay about 0.1 to 0.2 eV per atom above measured ones, but those of Pt's alloys with Cr or Fe (CrPt₃, FePt, FePt₃ and Fe₃Pt) lay about as far below."], "values": {"formation_energy_eV_per_atom": -0.565, "energy_above_hull_meV_per_atom": 9, "cohesive_energy_eV_per_atom": 6.51, "band_gap_eV": 0.0, "states_at_fermi_level_per_eV_per_atom": 0.26, "unenhanced_sommerfeld_coefficient_mJ_per_K2_per_mol_of_atoms": 0.62, "density_g_per_cm3": 7.07, "volume_Å3_per_atom": 8.65, "magnetic_order": "none", "dimensions_of_bonding": 3, "is_polar": false, "nearest_neighbours_Å": {"B–B": 1.78, "Co–B": 1.99, "Nb–B": 2.39}, "neighbours": {"Nb": "12 B at 2.39 to 2.46 Å, 2 Co at 2.75 Å and 6 Nb (2 at 3.06, 2 at 3.14 and 2 at 3.18 Å)", "Co": "7 B (1 at 1.99, 2 at 2.08 and 4 at 2.24 Å), 4 Co at 2.72 Å and 2 Nb at 2.75 Å", "B1": "3 B (2 at 1.79 and 1 at 1.86 Å), 2 Co at 2.08 Å and 4 Nb at 2.40 Å", "B2": "3 B (2 at 1.78 and 1 at 1.86 Å) and 6 Nb (4 at 2.39 and 2 at 2.42 Å)", "B3": "2 B at 1.79 Å (117° apart), 5 Co (1 at 1.99 and 4 at 2.24 Å) and 2 Nb at 2.46 Å"}, "lowest_mixture_of_other_formulas": [{"formula": "Nb5B12", "space_group": "R-3m", "share_of_atoms": 0.486, "formation_energy_eV_per_atom": -0.719, "structure_is_from": "our own calculations"}, {"formula": "CoB", "space_group": "Pnma", "share_of_atoms": 0.286, "formation_energy_eV_per_atom": -0.287, "structure_is_from": "the Materials Project"}, {"formula": "NbCoB2", "space_group": "Pnma", "share_of_atoms": 0.229, "formation_energy_eV_per_atom": -0.622, "structure_is_from": "our own calculations"}], "energy_above_that_mixture_meV_per_atom": 9}, "structure": {"cell": {"a": 3.184, "b": 17.766, "c": 3.06}, "sites": [["Nb", "4c", 0, 0.077, 0.25], ["Co", "4c", 0, 0.7945, 0.25], ["B", "4c", 0, 0.3697, 0.25], ["B", "4c", 0, 0.4743, 0.25], ["B", "4c", 0, 0.6827, 0.25]], "relaxed_in": "r²SCAN", "before_relaxation": {"source": "a calculated one, made by putting other elements into a structure from the Materials Project or the Crystallography Open Database and relaxing it with the learned potential PET-OMat", "space_group": "Cmcm", "cell": {"a": 3.205, "b": 17.844, "c": 3.08}, "sites": [["Nb", "4c", 0, 0.077, 0.25], ["Co", "4c", 0, 0.7948, 0.25], ["B", "4c", 0, 0.3692, 0.25], ["B", "4c", 0, 0.4743, 0.25], ["B", "4c", 0, 0.6823, 0.25]]}}, "notes_on_the_results": {"notes": ["The relaxed crystal is itself among the listed phases, one built by analogy with a form of VCoB₃.", "No lower state came from starting with parallel or opposed spins.", "Its electrons could fill whole bands, but these overlap the next by at least 1.24 eV."]}, "run_times": {"relaxation_and_ground_state": ["The learned potential PET-OMat, first guess at the structure, which DFT may not use (10 atoms): 15 s on 4 vCPUs (AMD EPYC).", "r²SCAN single point, 9 runs (10 atoms): from 9 s (384 k-points, light settings) to 19 s (384 k-points, spin-polarised, light settings) on 4 vCPUs (AMD EPYC), summing to 2.0 min.", "r²SCAN single point, 4 runs (20 atoms, spin-polarised, light settings): from 10 s (192 k-points) to 21 s (240 k-points) on 16 vCPUs (AMD EPYC), summing to 59 s.", "r²SCAN relaxation, 2 runs (10 atoms): 9 s (1,056 k-points, 4 steps) and 10 s (480 k-points, 6 steps) on 16 vCPUs (AMD EPYC).", "r²SCAN single point with band energies (10 atoms, 528 k-points, bands at 418 k-points): 6 s on 16 vCPUs (AMD EPYC).", "Together these used 31 vCPU-minutes."]}}